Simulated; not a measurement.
{"material": "Tl(0001) on SnO₂-ended BaSnO₃(001) (cubic perovskite structure)", "family": "metal films on oxides and halides", "design": {"metal": "Tl(0001)", "substrate": "BaSnO3(001):SnO2"}, "interface": "Tl(0001) on SnO₂-ended BaSnO₃(001) (cubic perovskite structure)", "metal_structure": "hcp", "model": "A clean film on a clean face, at 0 K. It is strained to a common cell with at least six of its atoms to a layer, and never to a smaller one or a multiple of that, even where the two lattices match, so it usually meets the face at many different sites. The work of adhesion is the work to part them, or twice the metal's surface energy if that is less. The contact angle follows from it by the Young–Dupré equation.", "method": "r²SCAN+rVV10 with PAW at 450 eV, in the DFT code. The learned potential PET-MAD searched for the face's reconstruction and the film's placing, and DFT relaxed the lowest that it found, with the ceramic's lower half held and the film's outer layers rigid. There is no dipole correction. Each material's crystal and surface energy, and an insulator's band edges, were calculated once beforehand, and aren't among this design's timed runs.", "check_against_measurements": {"summary": "The work of adhesion was compared with published wetting, mostly read at second hand (Harding 1970, Ogino 1973, Li 1992, Gladkikh 2015, and others). Nearly all is of liquid drops, whose works were divided by 0.78, the median ratio of the liquids' measured tensions to the calculated surface energies. On 46 pairs, changes were 0.73 J/m² off, against 0.84 for predicting none, but changes of substrate alone were no better than predicting none, and Fe, Co and Ni on silica came out about 1 J/m² too low. So the least change is supported only for a change of metal. A single contact angle, fitted to all pairs, does better, at 0.60. Pairs that reacted in the laboratory were left out, though some are allowed here, such as Ti on MgO. The angle was not scored, and the height and the barrier are unchecked. Three pairs that were found later, on Y₂O₃ and BaTiO₃, were missed by 0.4 to 0.6 J/m², and leave those figures nearly as they are. Only 16 of the listed crystals were compared, so the rest are unchecked, as are films of Sb, Bi and compounds.", "properties": {"work of adhesion": {"bar": "missed, with an error in a change of 0.73 J/m² where at most 0.45 was allowed, and 73% of signs right where 80% were needed", "least_change_taken_as_resolved": "0.8 J/m²"}}, "failed": {"a work of adhesion's change between two substrates": "an error in a change of 0.68 J/m², against a bar of 0.45 and 0.60 for predicting no change"}}, "warnings": ["A barrier below about 1 eV may be no barrier at all, since r²SCAN's Fermi level stops near its own conduction edge, which lies up to 0.8 eV below HSE06's."], "caution": "Some of these results are doubtful; see the notes after them.", "work_of_adhesion_J_per_m2": 0.94, "work_to_part_J_per_m2": 0.98, "work_to_part_before_sides_relax_J_per_m2": 1.23, "work_to_part_by_PET_MAD_J_per_m2": 0.79, "given_back_as_sides_relax_J_per_m2": {"film": 0.16, "ceramic": 0.09}, "contact_angle_degrees": 0, "metal_surface_energy_J_per_m2": 0.47, "ceramic_surface_energy_mean_of_both_faces_J_per_m2": 1.4, "first_layer_above_highest_ceramic_atom_angstrom": 2.44, "first_layer_to_nearest_ceramic_atom": {"Tl–Ba": {"least_angstrom": 4.04, "mean_angstrom": 4.85, "film_atoms": 11, "film_atoms_near_the_least": 4, "near_means_within_angstrom": 0.35}, "Tl–O": {"least_angstrom": 2.67, "mean_angstrom": 3.1, "film_atoms": 11, "film_atoms_near_the_least": 6, "near_means_within_angstrom": 0.35}, "Tl–Sn": {"least_angstrom": 3.09, "mean_angstrom": 3.24, "film_atoms": 11, "film_atoms_near_the_least": 9, "near_means_within_angstrom": 0.35}}, "in_the_top_angstrom_of_a_cell_of_the_bare_face": "2 O and 1 Sn", "area_angstrom2": 118.7, "film_principal_strains": [0.0623, -0.0362], "angle_as_laid_between_film_shortest_in_plane_bond_and_face_shortest_repeat_degrees": 12.5, "k_mesh": [5, 2, 1], "electron_barrier_with_HSE06_edges_eV": -0.14, "ceramic_HSE06_gap_on_its_mesh_eV": 2.64, "barrier_range_over_the_middle_atoms_eV": 0.64, "barrier_definition": "The bulk's HSE06 conduction edge, lined up on the electrostatic potential at the slab's middle atoms, less the slab's r²SCAN+rVV10 Fermi level. The range is the span of those atoms' line-ups. That span is between single sites of a thin, relaxed slab, and isn't the mean's error. In 173 test designs the innermost atoms alone moved the mean by at most about 0.25 eV.", "bulk_HSE06_and_r2SCAN_edges_seconds_on_16_CPUs": 5, "structure_relaxed_by_PET_MAD": {"cell_angstrom": [[4.118, 4.118, 0.0], [-12.355, 16.473, 0.0], [0.0, 0.0, 28.327]], "elements": ["Ba", "Ba", "Ba", "Ba", "Ba", "Ba", "Ba", "O", "O", "O", "O", "O", "O", "O", "Sn", "Sn", "Sn", "Sn", "Sn", "Sn", "Sn", "O", "O", "O", "O", "O", "O", "O", "O", "O", "O", "O", "O", "O", "O", "Ba", "Ba", "Ba", "Ba", "Ba", "Ba", "Ba", "O", "O", "O", "O", "O", "O", "O", "Sn", "Sn", "Sn", "Sn", "Sn", "Sn", "Sn", "O", "O", "O", "O", "O", "O", "O", "O", "O", "O", "O", "O", "O", "O", "Tl", "Tl", "Tl", "Tl", "Tl", "Tl", "Tl", "Tl", "Tl", "Tl", "Tl", "Tl", "Tl", "Tl", "Tl", "Tl", "Tl", "Tl", "Tl", "Tl", "Tl", "Tl", "Tl", "Tl", "Tl", "Tl", "Tl", "Tl", "Tl", "Tl", "Tl", "Tl", "Tl", "Tl", "Tl", "Tl", "Tl", "Tl", "Tl", "Tl", "Tl", "Tl", "Tl", "Tl"], "positions_angstrom": [[-8.236, 12.355, 5.596], [-8.236, 16.473, 5.596], [-4.118, 8.236, 5.596], [-4.118, 12.355, 5.596], [-8.236, 20.591, 5.596], [0.0, 4.118, 5.596], [0.0, 8.236, 5.596], [-6.177, 14.414, 5.5], [-10.296, 14.414, 5.5], [-2.059, 10.296, 5.5], [-6.177, 10.296, 5.5], [2.059, 2.06, 5.5], [2.059, 6.178, 5.5], [-2.059, 6.178, 5.5], [-6.178, 14.414, 7.538], [-10.296, 14.414, 7.538], [-2.059, 10.296, 7.538], [-6.178, 10.296, 7.538], [2.059, 2.059, 7.538], [2.059, 6.177, 7.538], [-2.059, 6.177, 7.538], [-8.237, 14.414, 7.538], [-8.237, 18.532, 7.538], [-4.118, 10.296, 7.538], [-4.118, 14.414, 7.538], [-0.0, 2.059, 7.538], [0.0, 6.177, 7.538], [-4.118, 6.177, 7.538], [-6.178, 12.355, 7.538], [-6.178, 16.473, 7.538], [-2.059, 8.237, 7.538], [-6.178, 8.237, 7.538], [-10.296, 16.473, 7.538], [2.059, 4.118, 7.538], [-2.059, 4.118, 7.538], [-8.218, 12.337, 9.598], [-8.259, 16.494, 9.593], [-4.138, 8.255, 9.6], [-4.12, 12.354, 9.645], [-0.025, 0.02, 9.622], [0.02, 4.095, 9.621], [0.018, 8.216, 9.592], [-6.234, 14.47, 9.662], [-10.268, 14.381, 9.646], [-2.007, 10.238, 9.662], [-6.178, 10.298, 9.633], [2.111, 2.002, 9.629], [2.002, 6.233, 9.629], [-2.092, 6.207, 9.646], [-6.148, 14.385, 11.695], [-10.339, 14.452, 11.653], [-2.089, 10.326, 11.696], [-6.176, 10.296, 11.704], [2.021, 2.098, 11.69], [2.095, 6.139, 11.69], [-2.021, 6.136, 11.651], [-8.262, 14.41, 11.93], [-8.247, 18.466, 11.785], [-4.12, 10.225, 11.672], [-4.116, 14.494, 11.671], [-0.001, 2.06, 11.532], [0.005, 6.241, 11.792], [-4.098, 6.169, 11.934], [-6.234, 12.353, 11.668], [-6.194, 16.493, 11.936], [-2.053, 8.213, 11.93], [-6.114, 8.239, 11.661], [-10.228, 16.48, 11.79], [2.06, 4.118, 11.53], [-2.129, 4.109, 11.786], [-9.848, 22.19, 14.771], [-6.639, 23.101, 14.767], [-7.474, 19.817, 14.481], [-12.38, 24.724, 13.669], [-9.016, 25.476, 14.489], [-15.252, 27.629, 14.734], [-12.197, 28.678, 13.659], [-13.562, 34.17, 14.741], [-14.404, 30.889, 14.91], [-16.46, 37.04, 13.668], [-16.616, 33.087, 13.646], [-8.316, 23.911, 17.44], [-9.016, 20.494, 17.437], [-5.579, 21.269, 17.297], [-10.888, 26.588, 17.157], [-11.661, 23.234, 17.304], [-13.424, 29.076, 17.38], [-10.063, 29.854, 17.248], [-16.208, 31.865, 17.381], [-12.783, 32.5, 17.475], [-18.7, 34.398, 17.151], [-15.431, 35.224, 17.262], [-9.843, 22.335, 20.068], [-6.474, 23.084, 20.068], [-7.222, 19.714, 20.068], [-12.464, 24.956, 20.068], [-9.094, 25.704, 20.068], [-15.085, 27.576, 20.068], [-11.715, 28.325, 20.068], [-13.587, 34.315, 20.068], [-14.336, 30.946, 20.068], [-16.208, 36.936, 20.068], [-16.957, 33.567, 20.068], [-8.47, 23.708, 22.826], [-9.219, 20.338, 22.826], [-5.85, 21.087, 22.826], [-11.091, 26.328, 22.826], [-11.84, 22.959, 22.826], [-13.712, 28.949, 22.826], [-10.342, 29.698, 22.826], [-16.333, 31.57, 22.826], [-12.963, 32.319, 22.826], [-18.953, 34.191, 22.826], [-15.584, 34.939, 22.826]]}, "structure_relaxed_by_DFT": {"cell_angstrom": [[4.118, 4.118, 0.0], [-12.355, 16.473, 0.0], [0.0, 0.0, 28.327]], "elements": ["Ba", "Ba", "Ba", "Ba", "Ba", "Ba", "Ba", "O", "O", "O", "O", "O", "O", "O", "Sn", "Sn", "Sn", "Sn", "Sn", "Sn", "Sn", "O", "O", "O", "O", "O", "O", "O", "O", "O", "O", "O", "O", "O", "O", "Ba", "Ba", "Ba", "Ba", "Ba", "Ba", "Ba", "O", "O", "O", "O", "O", "O", "O", "Sn", "Sn", "Sn", "Sn", "Sn", "Sn", "Sn", "O", "O", "O", "O", "O", "O", "O", "O", "O", "O", "O", "O", "O", "O", "Tl", "Tl", "Tl", "Tl", "Tl", "Tl", "Tl", "Tl", "Tl", "Tl", "Tl", "Tl", "Tl", "Tl", "Tl", "Tl", "Tl", "Tl", "Tl", "Tl", "Tl", "Tl", "Tl", "Tl", "Tl", "Tl", "Tl", "Tl", "Tl", "Tl", "Tl", "Tl", "Tl", "Tl", "Tl", "Tl", "Tl", "Tl", "Tl", "Tl", "Tl", "Tl", "Tl", "Tl"], "positions_angstrom": [[-8.236, 12.355, 5.596], [-8.236, 16.473, 5.596], [-4.118, 8.236, 5.596], [-4.118, 12.355, 5.596], [-8.236, 20.591, 5.596], [0.0, 4.118, 5.596], [0.0, 8.236, 5.596], [-6.177, 14.414, 5.5], [-10.296, 14.414, 5.5], [-2.059, 10.296, 5.5], [-6.177, 10.296, 5.5], [2.059, 2.06, 5.5], [2.059, 6.178, 5.5], [-2.059, 6.178, 5.5], [-6.178, 14.414, 7.538], [-10.296, 14.414, 7.538], [-2.059, 10.296, 7.538], [-6.178, 10.296, 7.538], [2.059, 2.059, 7.538], [2.059, 6.177, 7.538], [-2.059, 6.177, 7.538], [-8.237, 14.414, 7.538], [-8.237, 18.532, 7.538], [-4.118, 10.296, 7.538], [-4.118, 14.414, 7.538], [0.0, 2.059, 7.538], [0.0, 6.177, 7.538], [-4.118, 6.177, 7.538], [-6.178, 12.355, 7.538], [-6.178, 16.473, 7.538], [-2.059, 8.237, 7.538], [-6.178, 8.237, 7.538], [-10.296, 16.473, 7.538], [2.059, 4.118, 7.538], [-2.059, 4.118, 7.538], [-8.223, 12.344, 9.639], [-8.245, 16.483, 9.631], [-4.128, 8.249, 9.642], [-4.115, 12.355, 9.658], [-0.008, 0.013, 9.641], [0.013, 4.11, 9.641], [0.009, 8.228, 9.631], [-6.198, 14.434, 9.622], [-10.292, 14.407, 9.626], [-2.034, 10.273, 9.622], [-6.175, 10.305, 9.601], [2.103, 2.023, 9.602], [2.023, 6.221, 9.603], [-2.066, 6.177, 9.626], [-6.141, 14.383, 11.669], [-10.323, 14.447, 11.659], [-2.09, 10.333, 11.67], [-6.174, 10.295, 11.665], [2.03, 2.094, 11.66], [2.094, 6.148, 11.659], [-2.028, 6.15, 11.658], [-8.233, 14.431, 11.805], [-8.258, 18.485, 11.768], [-4.132, 10.255, 11.665], [-4.099, 14.458, 11.664], [0.003, 2.066, 11.548], [0.025, 6.215, 11.748], [-4.118, 6.177, 11.818], [-6.221, 12.34, 11.682], [-6.18, 16.473, 11.812], [-2.038, 8.24, 11.8], [-6.145, 8.256, 11.649], [-10.255, 16.499, 11.748], [2.066, 4.121, 11.55], [-2.108, 4.096, 11.774], [-9.875, 22.157, 14.686], [-6.653, 23.06, 14.691], [-7.418, 19.791, 14.308], [-12.402, 24.763, 13.67], [-9.03, 25.508, 14.298], [-15.277, 27.611, 14.564], [-12.054, 28.549, 13.799], [-13.566, 34.127, 14.57], [-14.433, 30.839, 14.834], [-16.41, 37.015, 13.673], [-16.718, 33.206, 13.758], [-8.371, 23.928, 17.239], [-9.01, 20.454, 17.241], [-5.587, 21.234, 17.142], [-10.923, 26.568, 16.958], [-11.711, 23.232, 17.135], [-13.434, 29.026, 17.214], [-10.081, 29.829, 17.048], [-16.268, 31.858, 17.201], [-12.8, 32.491, 17.268], [-18.723, 34.369, 16.958], [-15.469, 35.208, 17.048], [-9.844, 22.34, 19.799], [-6.474, 23.089, 19.799], [-7.223, 19.72, 19.799], [-12.464, 24.961, 19.799], [-9.095, 25.71, 19.799], [-15.085, 27.582, 19.799], [-11.716, 28.331, 19.799], [-13.588, 34.321, 19.799], [-14.336, 30.951, 19.799], [-16.208, 36.942, 19.799], [-16.957, 33.572, 19.799], [-8.471, 23.713, 22.557], [-9.22, 20.344, 22.557], [-5.85, 21.092, 22.557], [-11.092, 26.334, 22.557], [-11.84, 22.964, 22.557], [-13.712, 28.954, 22.557], [-10.343, 29.703, 22.557], [-16.333, 31.575, 22.557], [-12.964, 32.324, 22.557], [-18.954, 34.196, 22.557], [-15.584, 34.945, 22.557]]}, "work_of_adhesion_is_capped": "The calculated work to part is larger than the metal's own work of cohesion, so the work of adhesion is the latter. The work to part is the interface's, and a margin of under about 0.1 J/m² doesn't settle which would break first.", "notes_on_the_results": {"known_limit": "The size of a negative barrier is unsure. Such a value says only that this method finds no barrier, with r²SCAN+rVV10's Fermi level above even HSE06's bulk conduction edge. Electrons can then enter the ceramic and bend its bands over 1 to 3 nm, so the value depends on the depth at which it's read, which here is the middle of a thin slab. On TiO₂ and titanates, and less so on NaTaO₃ and WO₃, a negative value may come more from the line-up than from bending, as it depends on which atoms place the edge. Which atoms place the edge correctly wasn't established."}, "run_times": ["search of a film's placings with PET-MAD (114 atoms): 150 s on 16 vCPUs (AMD EPYC).", "r²SCAN+rVV10 relaxation of a slab, 5 runs (44 to 114 atoms): 71 to 1,169 s each on 16 vCPUs (AMD EPYC, Intel Xeon).", "r²SCAN+rVV10 levels of a slab (114 atoms): 110 s on 16 vCPUs (AMD EPYC)."]}